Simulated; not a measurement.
{"formula": "Ca2MgPt2", "space_group": "C2/c", "property": "electric field gradients and quadrupole couplings", "method": {"name": "r²SCAN", "program": "dft", "known_error": "These runs use's own PAW data, which differ from the ground state's."}, "notes": ["The gradients are for atoms at rest. Vzz is the tensor's principal value of largest size. A coupling is the size of eQVzz/h, for the isotope's tabulated quadrupole moment Q (Stone, IAEA, INDC(NDS)-0833, 2021).", "Spin–orbit coupling is left out, which can move the gradients at and beside Pt. In our tests it moved some heavy elements' by next to nothing, and Bi's in Bi₂Se₃ by over half.", "We haven't compared a gradient at Pt with measurement, so the known error doesn't cover it."], "caution": "Some of these results are doubtful; see the notes after them.", "structure": {"cell": {"a": 10.109, "b": 5.674, "c": 8.009, "beta": 104.04}, "sites": [["Ca", "8f", 0.1491, 0.1425, 0.1474], ["Mg", "4e", 0, 0.6181, 0.25], ["Pt", "8f", 0.1353, 0.3586, 0.5068]], "relaxed_in": "r²SCAN", "starting_structure": "a calculated one from the Alexandria database"}, "values": {"sites": {"Ca": {"Vzz_1e21_V_per_m2": 2.85, "asymmetry": 0.72, "isotope": "43Ca", "quadrupole_coupling_size_MHz": 2.82, "highest_NQR_line_MHz": 0.57}, "Mg": {"Vzz_1e21_V_per_m2": -2.69, "asymmetry": 0.33, "isotope": "25Mg", "quadrupole_coupling_size_MHz": 13.0, "highest_NQR_line_MHz": 3.81}, "Pt": {"Vzz_1e21_V_per_m2": -33.3, "asymmetry": 0.25, "Vzz_axis": "towards a neighbouring Pt"}}}, "ground_state": {"method": "r²SCAN", "program": "dft", "energy_above_hull_meV_per_atom": 9, "magnetic_order": "none"}, "notes_on_the_results": {"notes": ["By Löwdin's projections in the DFT code, Pt's d orbitals hold 9.27 electrons, and dxy + dx²−y² − (dxz + dyz)/2 − dz² is +0.11, with z along the axis of Vzz. These counts move charge from anions to cations, so they compare only between sites with like neighbours, and to about 0.03 electron. A positive imbalance makes Vzz more positive, but uneven p orbitals, which aren't counted, often outweigh it.", "The gradient at Pt is what is left of large parts that cancel.", "At Ca and Mg, a coarser mesh of k-points may change the gradient by up to a quarter, or by 0.04 × 10²¹ V/m² where it is small.", "The remaining notes are on the crystal's structure and ground state.", "The crystal lies 9 meV per atom above another structure of this formula, one from the Materials Project in space group Immm."]}, "run_times": {"this_property": ["r²SCAN single point with electric field gradients (10 atoms, 1,920 k-points): 86 s on 16 vCPUs (Intel Xeon).", "r²SCAN single point with electric field gradients on a coarser k-mesh as a check (10 atoms, 810 k-points): 2.6 min on 4 vCPUs (Intel Xeon).", "r²SCAN single point (10 atoms, 400 k-points): 17 s on 16 vCPUs (AMD EPYC).", "Together these used 38 vCPU-minutes."]}}